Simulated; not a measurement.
{"formula": "YGa4", "space_group": "Imma", "property": "Bader charges", "method": {"name": "r²SCAN, with Bader's analysis of the density", "program": "our DFT code", "known_error": "In our tests on over 100 crystals, our DFT code's and VASP's mean charges of an element differed by 0.01 e in the median, and by about 0.3 e at most, in perchlorates, where our DFT code's match a calculation with all the electrons."}, "notes": ["Sites are numbered by element in the order of the structure's list, and are given only where an element's atoms differ by 0.05 e or more.", "A Bader charge is not an oxidation state: in a salt it's usually smaller, and in an alloy it also counts how the atoms share the space.", "Our own script averages the atoms' charges, and gives any maximum of the density on a bond between two like atoms of a non-metal or metalloid to those atoms.", "Electrons between the atoms, as in an electride, count as an atom's unless the density has a maximum there."], "caution": "The crystal's structure or ground state is in some doubt; see the notes after the results.", "values": {"mean_charges_e": {"Y": 1.55, "Ga": -0.39}, "charges_of_unlike_sites_e": {"Ga1": -0.42, "Ga2": -0.29, "Ga3": -0.42}, "mean_basin_volumes_Å3": {"Y": 16.0, "Ga": 19.4}}, "structure": {"cell": {"a": 4.439, "b": 6.281, "c": 13.428}, "sites": [["Y", "4e", 0, 0.25, 0.3851], ["Ga", "4a", 0, 0, 0], ["Ga", "4e", 0, 0.25, 0.6073], ["Ga", "8h", 0, 0.0423, 0.8016]], "relaxed_in": "r²SCAN", "starting_structure": "a calculated one from the Alexandria database"}, "ground_state": {"method": "r²SCAN", "program": "our DFT code", "energy_above_hull_meV_per_atom": 41, "magnetic_order": "none"}, "notes_on_the_results": {"notes": ["The remaining notes are on the crystal's structure and ground state.", "Another structure of this formula, one built by analogy with a form of CaYGa₃, in space group P2_1/m, lies 39 meV per atom below the crystal."]}, "run_times": {"this_property": ["Our DFT code, r²SCAN single point with Bader charges (10 atoms, 480 k-points): 32 s on 4 vCPUs (AMD EPYC)."]}}